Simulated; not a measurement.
{"material": "amorphous SiO₂/largely crystalline HfO₂ with an oxide layer of 75% Te and 25% Sr", "family": "dipole layers between amorphous silica and largely crystalline hafnia", "design": {"dopant": "Sr", "codopant": "Te", "share": 75}, "added_cations_1e14_per_cm2": {"Sr": 1.81, "Te": 5.44}, "method": "Learned potentials made this structure. NEP89 quenched the two films, and PET-MAD relaxed them, and then, with every mass set to 25 u, melted the middle of the stack at 5000 K, held it at 3200 K for 4.5 ps, cooled it to 1400 K in 9 ps and then to 100 K, and relaxed it. r²SCAN at 500 eV (PAW, Γ point, dipole correction) then relaxed it for up to 12 steps, towards 0.12 eV/Å. Atoms tagged 0 stayed where the potentials put them, and those tagged 2 moved as one body. The undoped stacks' and crystalline oxides' values were calculated beforehand in the DFT code, with the same PAW files. A threshold shift is the vacuum step of a blank, which is the same stack with a layer of HfO₂, less this stack's.", "check_against_measurements": "This method missed its check: for six elements, differences between mean shifts were 0.32 V off, where 0.25 was allowed and predicting no change gives 0.44. That supports a large change's direction, and not its size. The other quantities are unchecked. Measured with Sr alone, in other stacks: the most negative of five caps of unknown dose (Kirsch et al., Applied Physics Letters, 2008), whose shifts were 0.25 to 0.6 V in size (Sivasubramani et al., VLSI Symposium 2007). No measured shift was compared for Te.", "limits": "There is no silicon channel, gate metal or fixed charge, and the layer was put at the interface by hand. The potentials have no explicit long-range electrostatics. PET-MAD's energies favour large dipoles more than r²SCAN's do, so it probably exaggerates differences between layers. The slab's free faces can set its gap. The melt's height is fixed by an assumed volume for each oxide, which the added thickness mostly repeats.", "note": "This is one small glass. Its step scatters from glass to glass by 0.6 to 1.2 V, depending on the layer, so only the mean of many is a prediction. A state's shares are as the DFT code divides it among the atoms, and another division would give other shares.", "zero_of_the_shifts": "The blank only adds HfO₂ to HfO₂, which should shift nothing, yet its vacuum step lies 0.26 ± 0.05 V from that of the stack with no layer, for an unknown cause. So the zero of these shifts is unsure by about that much, and those from the blank were mostly more negative than the measured ones.", "threshold_shift_of_all_cells_V": {"mean": -0.873, "standard_error": 0.079, "cells": 127, "mean_from_the_stack_with_no_layer": -0.61}, "r2SCAN": {"vacuum_step_hafnia_less_silica_eV": -1.344, "slab_gap_eV": 3.736, "highest_filled_state_shares": {"O": 0.74, "Si": 0.01, "Hf": 0.01, "Sr": 0.0, "Te": 0.23}, "lowest_empty_state_shares": {"O": 0.45, "Si": 0.0, "Hf": 0.08, "Sr": 0.01, "Te": 0.45}, "threshold_shift_V": -0.551, "largest_force_left_eV_per_angstrom": 0.08, "dopants": {"Sr": {"effective_coordination_number": 4.81, "oxygen_bond_angstrom": 2.496, "share_of_its_oxygens_on_Si": 0.36, "share_of_its_oxygens_on_Hf": 0.55}, "Te": {"effective_coordination_number": 3.19, "oxygen_bond_angstrom": 1.907, "share_of_its_oxygens_on_Si": 0.33, "share_of_its_oxygens_on_Hf": 0.44}}, "Si_O_Si_bridges": 44, "oxygens_on_one_Si": 8, "O_O_bonds": 0}, "structure_from_the_learned_potentials": {"cell_angstrom": [10.5, 10.5, 30.0], "elements": "O O O O Si Si O Si Si Si Si O O Si O O O O Si O O O Si O O O Si Si O Si Si Si Si O O O O Si O O O Si O Si O O O O Si O O O O O O Si Si O Si O O O O O Si O O O O Si O O Hf O O O O O O O O O O O O O O Hf O Hf O Hf O O Hf O O O O O Hf Hf O Hf O O O O O Hf O Hf Hf Hf O Hf O Hf O Hf O O O O O O Hf Hf Hf O Hf O O O Hf Hf Hf O O O O Hf Hf O Sr O Te O Te O O O O Te O O O O O Sr Te O Te O Te O", "tags": "1110011010111111010010010010010001010111011110111000001101001110101001011121111211222112221122121211212122222221122212121212111222121121211211121111111111111111111111", "positions_angstrom": [[1.409, 1.82, 12.652], [9.42, 8.077, 12.073], [3.826, 2.496, 11.733], [1.158, 9.436, 7.33], [10.282, 9.322, 8.137], [4.679, 4.31, 14.472], [2.463, 0.702, 10.388], [3.871, 9.848, 6.645], [2.321, 2.034, 11.321], [7.702, 5.45, 6.596], [3.781, 0.222, 9.54], [3.616, 7.022, 10.457], [7.685, 4.634, 12.589], [6.547, 5.805, 12.56], [6.927, 9.317, 11.936], [9.21, 2.431, 12.372], [6.388, 6.367, 6.397], [8.118, 9.156, 17.297], [8.786, 3.986, 8.989], [4.925, 8.612, 6.475], [10.221, 4.571, 9.342], [4.45, 1.598, 8.966], [5.206, 7.167, 7.158], [7.113, 7.025, 13.455], [5.641, 7.363, 8.723], [8.546, 9.056, 5.557], [2.253, 7.038, 11.352], [4.771, 2.083, 7.453], [7.656, 3.997, 5.862], [1.214, 4.627, 9.899], [1.164, 9.407, 5.719], [3.706, 4.853, 8.053], [9.131, 0.048, 5.96], [4.779, 4.959, 9.277], [3.899, 6.18, 7.117], [8.005, 3.46, 10.274], [9.299, 10.493, 7.589], [5.058, 2.014, 12.663], [4.999, 0.439, 12.938], [6.164, 6.286, 11.076], [9.624, 7.906, 7.676], [10.473, 9.115, 11.295], [5.194, 5.191, 13.221], [10.327, 1.383, 12.966], [4.753, 9.91, 10.545], [0.422, 7.996, 5.31], [2.603, 6.875, 12.909], [6.522, 2.365, 12.091], [5.05, 6.437, 9.926], [3.931, 3.467, 7.221], [6.352, 2.299, 7.321], [4.395, 0.877, 6.41], [0.125, 0.099, 5.253], [2.744, 9.601, 5.46], [9.093, 7.655, 14.983], [3.384, 8.062, 13.772], [9.46, 7.758, 6.04], [1.449, 8.443, 11.248], [7.792, 2.586, 6.667], [8.871, 6.288, 5.82], [2.473, 9.275, 14.149], [8.667, 4.229, 16.055], [1.276, 5.809, 10.988], [8.246, 1.367, 5.677], [5.355, 9.625, 12.031], [8.867, 2.793, 7.878], [10.225, 10.483, 12.117], [2.251, 5.004, 8.752], [7.91, 5.144, 8.202], [7.891, 3.198, 11.847], [3.472, 9.816, 8.232], [10.208, 9.404, 9.734], [2.112, 2.41, 19.368], [8.612, 4.212, 19.099], [1.603, 9.448, 24.744], [5.932, 9.491, 20.882], [6.948, 2.294, 17.266], [3.529, 7.634, 19.114], [5.864, 5.95, 20.932], [6.846, 5.95, 24.747], [3.328, 9.454, 21.007], [0.694, 4.189, 18.71], [1.918, 7.698, 22.927], [9.661, 9.453, 24.695], [9.657, 5.958, 24.702], [0.599, 2.5, 20.743], [6.082, 4.336, 19.049], [5.698, 0.701, 24.316], [4.448, 4.208, 22.734], [8.29, 5.954, 23.225], [6.201, 7.676, 19.124], [4.808, 7.711, 20.665], [4.448, 0.701, 22.729], [7.174, 4.203, 22.931], [7.338, 5.939, 19.452], [7.173, 0.702, 22.931], [3.335, 5.963, 21.05], [4.404, 5.96, 24.692], [2.642, 5.954, 17.207], [0.655, 5.874, 20.679], [5.702, 4.202, 24.319], [4.726, 0.627, 20.647], [7.172, 7.702, 22.934], [4.693, 4.209, 20.604], [1.921, 0.701, 22.927], [9.7, 0.702, 22.741], [9.66, 2.452, 24.696], [6.847, 9.452, 24.747], [1.918, 4.204, 22.922], [3.036, 9.45, 23.211], [4.405, 9.453, 24.684], [9.936, 0.688, 20.59], [2.104, 9.484, 19.31], [0.455, 0.7, 24.322], [9.699, 4.204, 22.742], [5.698, 7.701, 24.32], [7.538, 6.37, 17.28], [0.456, 4.201, 24.323], [8.6, 5.888, 21.106], [0.453, 7.699, 24.326], [8.626, 9.438, 21.038], [1.602, 5.947, 24.745], [8.744, 7.62, 19.243], [1.603, 2.454, 24.738], [3.242, 4.178, 19.204], [3.346, 2.449, 21.11], [7.36, 2.607, 19.274], [3.038, 5.952, 23.214], [8.288, 9.452, 23.223], [4.405, 2.453, 24.683], [9.94, 4.203, 20.637], [6.847, 2.452, 24.743], [5.463, 9.244, 16.156], [5.732, 0.063, 18.66], [8.29, 2.452, 23.222], [10.132, 7.711, 20.666], [3.037, 2.453, 23.209], [5.842, 2.328, 20.564], [8.57, 2.521, 21.07], [9.7, 7.699, 22.741], [0.636, 9.469, 20.874], [2.199, 6.04, 19.275], [7.435, 9.37, 19.313], [4.447, 7.7, 22.731], [5.113, 6.975, 17.003], [2.956, 9.664, 17.323], [2.045, 5.974, 15.444], [0.989, 7.77, 19.016], [0.136, 3.264, 17.061], [4.817, 2.721, 14.11], [8.384, 0.768, 19.215], [0.834, 0.634, 19.047], [4.662, 8.404, 12.824], [8.152, 8.624, 13.441], [3.76, 7.086, 15.049], [3.388, 0.843, 19.158], [5.722, 4.503, 15.731], [1.598, 3.189, 10.489], [10.201, 1.221, 14.533], [1.842, 0.62, 15.317], [7.254, 3.172, 15.642], [3.12, 4.488, 14.844], [4.636, 0.103, 17.054], [1.853, 2.395, 17.193], [8.997, 7.533, 16.921], [0.668, 4.53, 15.804]]}, "structure_after_r2SCAN": {"cell_angstrom": [10.5, 10.5, 30.0], "elements": "O O O O Si Si O Si Si Si Si O O Si O O O O Si O O O Si O O O Si Si O Si Si Si Si O O O O Si O O O Si O Si O O O O Si O O O O O O Si Si O Si O O O O O Si O O O O Si O O Hf O O O O O O O O O O O O O O Hf O Hf O Hf O O Hf O O O O O Hf Hf O Hf O O O O O Hf O Hf Hf Hf O Hf O Hf O Hf O O O O O O Hf Hf Hf O Hf O O O Hf Hf Hf O O O O Hf Hf O Sr O Te O Te O O O O Te O O O O O Sr Te O Te O Te O", "tags": "1110011010111111010010010010010001010111011110111000001101001110101001011121111211222112221122121211212122222221122212121212111222121121211211121111111111111111111111", "positions_angstrom": [[1.495, 1.866, 12.645], [9.516, 8.069, 12.031], [3.928, 2.503, 11.772], [1.158, 9.436, 7.33], [10.282, 9.322, 8.137], [5.022, 4.255, 14.561], [2.58, 0.642, 10.476], [3.871, 9.848, 6.645], [2.43, 2.025, 11.338], [7.702, 5.45, 6.596], [3.847, 0.201, 9.541], [3.705, 6.972, 10.531], [7.908, 4.666, 12.532], [6.732, 5.794, 12.534], [7.099, 9.333, 11.872], [9.309, 2.373, 12.415], [6.388, 6.367, 6.397], [8.779, 9.172, 17.278], [8.786, 3.986, 8.989], [4.925, 8.612, 6.475], [10.237, 4.544, 9.411], [4.45, 1.598, 8.966], [5.206, 7.167, 7.158], [7.276, 7.045, 13.413], [5.641, 7.363, 8.723], [8.546, 9.056, 5.557], [2.355, 6.98, 11.438], [4.771, 2.083, 7.453], [7.656, 3.997, 5.862], [1.258, 4.588, 9.932], [1.164, 9.407, 5.719], [3.706, 4.853, 8.053], [9.131, 0.048, 5.96], [4.808, 4.949, 9.256], [3.899, 6.18, 7.117], [8.054, 3.398, 10.271], [9.299, 10.493, 7.589], [5.174, 2.028, 12.687], [5.181, 0.443, 12.883], [6.264, 6.24, 11.057], [9.624, 7.906, 7.676], [10.588, 9.098, 11.281], [5.443, 5.148, 13.28], [10.474, 1.347, 13.005], [4.918, 9.917, 10.466], [0.422, 7.996, 5.31], [2.752, 6.945, 13.004], [6.63, 2.429, 12.136], [5.114, 6.407, 9.936], [3.931, 3.467, 7.221], [6.352, 2.299, 7.321], [4.395, 0.877, 6.41], [0.125, 0.099, 5.253], [2.744, 9.601, 5.46], [9.352, 7.701, 14.893], [3.633, 8.133, 13.779], [9.46, 7.758, 6.04], [1.528, 8.364, 11.244], [7.792, 2.586, 6.667], [8.871, 6.288, 5.82], [2.747, 9.326, 14.283], [9.137, 4.077, 15.803], [1.419, 5.703, 11.097], [8.246, 1.367, 5.677], [5.524, 9.658, 11.949], [8.867, 2.793, 7.878], [10.376, 10.455, 12.128], [2.251, 5.004, 8.752], [7.91, 5.144, 8.202], [8.029, 3.185, 11.858], [3.472, 9.816, 8.232], [10.29, 9.41, 9.732], [2.863, 2.422, 19.394], [9.409, 4.224, 19.096], [2.441, 9.45, 24.777], [6.739, 9.497, 20.903], [7.61, 2.276, 17.317], [4.266, 7.676, 19.19], [6.669, 5.96, 20.95], [7.683, 5.952, 24.78], [4.134, 9.472, 21.055], [1.46, 4.223, 18.835], [2.755, 7.7, 22.96], [10.498, 9.455, 24.727], [10.495, 5.959, 24.734], [1.395, 2.489, 20.775], [6.866, 4.334, 19.09], [6.536, 0.702, 24.348], [5.285, 4.209, 22.767], [9.127, 5.955, 23.258], [6.937, 7.667, 19.113], [5.605, 7.72, 20.693], [5.285, 0.702, 22.762], [8.011, 4.204, 22.964], [8.107, 5.959, 19.459], [8.01, 0.703, 22.964], [4.154, 5.955, 21.083], [5.241, 5.962, 24.725], [3.384, 6.042, 17.305], [1.448, 5.901, 20.773], [6.539, 4.204, 24.352], [5.501, 0.621, 20.655], [8.009, 7.704, 22.966], [5.482, 4.202, 20.626], [2.758, 0.702, 22.96], [10.538, 0.703, 22.774], [10.497, 2.453, 24.729], [7.684, 9.454, 24.78], [2.756, 4.206, 22.954], [3.873, 9.451, 23.244], [5.242, 9.454, 24.717], [10.702, 0.683, 20.609], [2.872, 9.461, 19.383], [1.293, 0.702, 24.355], [10.537, 4.206, 22.775], [6.535, 7.703, 24.352], [8.228, 6.346, 17.262], [1.293, 4.202, 24.355], [9.396, 5.899, 21.116], [1.291, 7.7, 24.358], [9.421, 9.434, 21.047], [2.44, 5.948, 24.778], [9.486, 7.635, 19.232], [2.44, 2.455, 24.771], [4.011, 4.175, 19.232], [4.141, 2.453, 21.124], [8.135, 2.621, 19.284], [3.876, 5.953, 23.246], [9.125, 9.454, 23.256], [5.243, 2.454, 24.716], [10.727, 4.223, 20.685], [7.684, 2.453, 24.776], [6.083, 9.28, 16.119], [6.385, -0.032, 18.654], [9.128, 2.453, 23.254], [10.876, 7.72, 20.674], [3.874, 2.455, 23.242], [6.632, 2.306, 20.565], [9.371, 2.536, 21.082], [10.538, 7.7, 22.774], [1.427, 9.474, 20.914], [2.963, 6.05, 19.366], [8.183, 9.368, 19.307], [5.285, 7.702, 22.764], [5.788, 7.024, 16.939], [3.618, 9.659, 17.356], [2.592, 6.14, 15.634], [1.73, 7.765, 19.053], [0.715, 3.411, 17.219], [4.982, 2.681, 14.161], [9.128, 0.765, 19.236], [1.558, 0.614, 19.042], [4.821, 8.438, 12.727], [8.281, 8.652, 13.372], [4.218, 7.205, 15.028], [4.108, 0.844, 19.185], [6.177, 4.383, 15.726], [1.71, 3.127, 10.421], [10.367, 1.127, 14.566], [1.786, 0.286, 15.762], [7.711, 3.015, 15.602], [3.506, 4.589, 15.015], [5.274, 0.119, 17.051], [2.352, 2.44, 17.172], [9.587, 7.554, 16.771], [1.085, 4.869, 16.154]]}, "run_times": ["melt and quench of 2 cells with the learned potential PET-MAD, 64 runs (166 atoms): 2,461 to 4,590 s each on 4 vCPUs (AMD EPYC, Intel Xeon).", "r²SCAN relaxation, 128 runs (166 atoms): 135 to 1,340 s each on 16 vCPUs (AMD EPYC, Intel Xeon).", "HSE06 single point, 3 runs (166 atoms): 553 to 999 s each on 16 vCPUs (AMD EPYC, Intel Xeon)."]}